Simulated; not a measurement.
{"formula": "TeSe5", "space_group": "C2", "property": "relaxed structure and formation energy", "method": {"name": "r²SCAN+rVV10", "program": "dft", "known_error": "On crystals of molecules or chains in our tests, it missed measured formation enthalpies by 0.07 eV per atom and volumes by 3% on average."}, "notes": ["A learned potential took the relaxation's first steps, and DFT finished it. No distortion of lower symmetry was looked for, except any that an order of spins or orbitals brings, so the crystal may be unstable against one.", "The values with spin–orbit coupling rest on a further run, with no atom moved. All the others leave it out.", "The hull is built from a list of measured and predicted phases of these elements, in the same method. Most of those were relaxed by a learned potential and then loosely by DFT, which in a few left the potential's cell as it was.", "A label such as Se1 counts that element's sites, in the structure's order.", "The formation energy is relative to trigonal Te and trigonal Se.", "Our list of phases has no other structure of this formula, so none was compared.", "Without spin–orbit coupling, a narrow gap in r²SCAN+rVV10 of a compound of Sb, Te, Hg or Tl can be too wide as well as too narrow."], "structure": {"cell": {"a": 7.541, "b": 4.278, "c": 10.382, "beta": 90.66}, "sites": [["Te", "2a", 0, 0, 0], ["Se", "2b", 0, 0.9516, 0.5], ["Se", "4c", 0.1146, 0.6126, 0.3391], ["Se", "4c", 0.1149, 0.6164, 0.824]], "relaxed_in": "r²SCAN+rVV10", "before_relaxation": {"source": "a calculated one, made by putting other elements into a structure from the Materials Project or the Crystallography Open Database and relaxing it with the learned potential PET-OMat", "space_group": "P1", "cell": {"a": 4.45, "b": 4.519, "c": 10.307, "alpha": 88.89, "beta": 89.57, "gamma": 61.45}, "sites": [["Te", "1a", 0, 0, 0], ["Se", "1a", 0.508, 0.2269, 0.174], ["Se", "1a", 0.5142, 0.2136, 0.6632], ["Se", "1a", 0.7288, 0.7821, 0.3379], ["Se", "1a", 0.7362, 0.7684, 0.827], ["Se", "1a", 0.95, 0.0017, 0.4998]]}}, "values": {"formation_energy_eV_per_atom": -0.005, "energy_above_hull_meV_per_atom": 1, "cohesive_energy_eV_per_atom": 2.67, "band_gap_eV": 0.91, "gap_is_direct": false, "least_direct_gap_eV": 1.03, "density_g_per_cm3": 5.18, "volume_Å3_per_atom": 27.91, "magnetic_order": "none", "formation_energy_with_spin_orbit_eV_per_atom": -0.006, "band_gap_with_spin_orbit_eV": 0.88, "least_direct_gap_with_spin_orbit_eV": 0.91, "dimensions_of_bonding": 1, "is_polar": true, "nearest_neighbours_Å": {"Se–Se": 2.38, "Te–Se": 2.61}, "neighbours": {"Te": "2 Se at 2.61 Å (102° apart)", "Se1": "2 Se at 2.38 Å (105° apart)", "Se2": "2 Se at 2.38 and 2.41 Å (103° apart)", "Se3": "1 Se at 2.41 Å and 1 Te at 2.61 Å (Se–Se–Te 105°)"}, "lowest_mixture_of_other_formulas": [{"formula": "TeSe2", "space_group": "C2", "share_of_atoms": 0.5, "formation_energy_eV_per_atom": -0.014, "structure_is_from": "the Materials Project"}, {"formula": "Se", "share_of_atoms": 0.5}], "energy_above_that_mixture_meV_per_atom": 1}, "notes_on_the_results": {"notes": ["The crystal's relaxation began in space group P1 with 6 atoms in the primitive cell, and ended within 0.03 Å of the higher symmetry of space group C2.", "The strongest bonds, judged by their lengths, form chains, and the shortest contact between those is Te–Se at 3.33 Å.", "No moments survive from a start with parallel spins.", "The band gap is indirect, from a point near k = (0.76, 0.4, −0.04) to a point near k = (1, 0.33, 0). At their nearest, the two edges' k-points lie 0.22 Å⁻¹ apart. The least direct gap lies at a point near k = (0.97, 0.34, −0.02). Here k is in the reciprocal axes of the conventional cell."]}, "run_times": {"relaxation_and_ground_state": ["r²SCAN+rVV10 single point, 2 runs (6 atoms): 12 s (40 k-points) and 46 s (50 k-points, spin-polarised) on 4 vCPUs (Intel Xeon).", "r²SCAN+rVV10 relaxation, 3 runs (6 atoms): from 69 s (60 k-points, 11 steps) to 1.9 min (50 k-points, 15 steps) on 16 vCPUs (Intel Xeon), summing to 4.7 min.", "r²SCAN+rVV10 single point with band energies (6 atoms, 60 k-points, bands at 166 k-points): 15 s on 16 vCPUs (Intel Xeon).", "r²SCAN+rVV10 single point with band energies, 3 runs (6 atoms, 60 k-points): from 19 s (bands at 30 k-points) to 31 s (bands at 63 k-points) on 4 vCPUs (Intel Xeon), summing to 70 s.", "r²SCAN+rVV10+SOC single point with band energies (6 atoms, 40 k-points, bands at 14 k-points): 23 s on 16 vCPUs (Intel Xeon).", "Together these used 93 vCPU-minutes."]}}